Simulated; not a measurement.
{"material": "amorphous SiO₂/largely crystalline HfO₂ with an oxide layer of 50% Be and 50% Ra", "family": "dipole layers between amorphous silica and largely crystalline hafnia", "design": {"dopant": "Ra", "codopant": "Be", "share": 50}, "added_cations_1e14_per_cm2": {"Be": 3.63, "Ra": 3.63}, "method": "Learned potentials made this structure. NEP89 quenched the two films, and PET-MAD relaxed them, and then, with every mass set to 25 u, melted the middle of the stack at 5000 K, held it at 3200 K for 4.5 ps, cooled it to 1400 K in 9 ps and then to 100 K, and relaxed it. r²SCAN at 500 eV (PAW, Γ point, dipole correction) then relaxed it for up to 12 steps, towards 0.12 eV/Å. Atoms tagged 0 stayed where the potentials put them, and those tagged 2 moved as one body. The undoped stacks' and crystalline oxides' values were calculated beforehand in the DFT code, with the same PAW files. A threshold shift is the vacuum step of a blank, which is the same stack with a layer of HfO₂, less this stack's.", "check_against_measurements": "This method missed its check: for six elements, differences between mean shifts were 0.32 V off, where 0.25 was allowed and predicting no change gives 0.44. That supports a large change's direction, and not its size. The other quantities are unchecked. No measured shift was compared for Be. No measured shift was compared for Ra.", "limits": "There is no silicon channel, gate metal or fixed charge, and the layer was put at the interface by hand. The potentials have no explicit long-range electrostatics. PET-MAD's energies favour large dipoles more than r²SCAN's do, so it probably exaggerates differences between layers. The slab's free faces can set its gap. The melt's height is fixed by an assumed volume for each oxide, which the added thickness mostly repeats.", "note": "This is one small glass. Its step scatters from glass to glass by 0.6 to 1.2 V, depending on the layer, so only the mean of many is a prediction. A state's shares are as the DFT code divides it among the atoms, and another division would give other shares.", "zero_of_the_shifts": "The blank only adds HfO₂ to HfO₂, which should shift nothing, yet its vacuum step lies 0.26 ± 0.05 V from that of the stack with no layer, for an unknown cause. So the zero of these shifts is unsure by about that much, and those from the blank were mostly more negative than the measured ones.", "threshold_shift_of_all_cells_V": {"mean": -0.628, "standard_error": 0.077, "cells": 128, "mean_from_the_stack_with_no_layer": -0.363}, "r2SCAN": {"vacuum_step_hafnia_less_silica_eV": -2.193, "slab_gap_eV": 2.917, "highest_filled_state_shares": {"O": 0.94, "Si": 0.02, "Hf": 0.01, "Be": 0.03, "Ra": 0.0}, "lowest_empty_state_shares": {"O": 0.45, "Si": 0.0, "Hf": 0.53, "Be": 0.0, "Ra": 0.02}, "threshold_shift_V": 0.416, "largest_force_left_eV_per_angstrom": 0.088, "dopants": {"Be": {"effective_coordination_number": 2.94, "oxygen_bond_angstrom": 1.539, "share_of_its_oxygens_on_Si": 0.67, "share_of_its_oxygens_on_Hf": 0.58}, "Ra": {"effective_coordination_number": 6.07, "oxygen_bond_angstrom": 2.763, "share_of_its_oxygens_on_Si": 0.57, "share_of_its_oxygens_on_Hf": 0.81}}, "Si_O_Si_bridges": 38, "oxygens_on_one_Si": 20, "O_O_bonds": 0}, "structure_from_the_learned_potentials": {"cell_angstrom": [10.5, 10.5, 30.0], "elements": "O O Si O Si Si Si O O O O Si O O O O O O O Si O Si O Si O Si Si O O Si O Si O O O O O Si O O Si O Si Si O O Si O O O O Si Si O O O Si O Si O O O O O O O O Si O Si Si O O O O O Hf O O Hf Hf Hf O O Hf O O O O O Hf O O Hf Hf Hf Hf O O O O O Hf O Hf O O O Hf O O O O O O O Hf Hf Hf Hf Hf O Hf Hf O O O O O O Hf O O Hf O O O Hf O O Hf O O O Be Be Ra Ra Ra O O O Be Be O Ra O O O O", "tags": "1010111001001001011010101001001001000011101110100000010011100111011000101121211111112112222112121211112112212112222211111121211111112111122111111111111111111111", "positions_angstrom": [[3.574, 1.331, 10.323], [4.858, 1.587, 7.953], [5.184, 7.135, 9.727], [4.294, 5.002, 7.031], [0.822, 4.253, 11.237], [3.771, 0.839, 11.83], [3.853, 7.593, 18.499], [9.667, 4.363, 6.436], [8.791, 8.791, 8.579], [2.134, 3.468, 11.636], [9.619, 6.216, 8.099], [8.195, 3.984, 7.057], [5.023, 6.439, 11.178], [8.882, 0.385, 5.484], [7.023, 5.058, 6.7], [10.106, 7.568, 10.46], [2.601, 3.229, 6.22], [2.646, 10.293, 12.38], [0.043, 3.511, 9.983], [2.325, 1.642, 6.321], [9.986, 0.066, 12.02], [7.65, 1.052, 6.33], [6.455, 8.333, 12.441], [9.894, 7.629, 8.835], [3.959, 0.508, 15.542], [5.708, 5.776, 7.288], [1.197, 8.036, 6.56], [3.759, 8.98, 17.668], [0.794, 8.129, 8.157], [0.125, 5.529, 7.005], [5.894, 8.61, 9.993], [8.999, 10.402, 8.585], [2.305, 1.253, 7.924], [2.895, 6.399, 17.92], [0.942, 1.291, 5.578], [7.701, 0.554, 7.882], [5.988, 5.991, 8.876], [3.509, 1.893, 8.83], [7.573, 10.41, 11.125], [1.872, 9.171, 14.637], [5.22, 7.159, 12.617], [0.524, 9.231, 5.707], [6.276, 9.505, 11.301], [4.991, 1.557, 16.277], [1.306, 5.723, 10.759], [8.339, 3.732, 8.653], [1.076, 7.248, 11.18], [3.242, 3.494, 8.84], [4.696, 9.592, 7.396], [5.389, 7.23, 6.627], [7.774, 2.646, 6.277], [4.857, 0.524, 6.695], [4.173, 8.086, 7.304], [8.315, 2.596, 11.171], [3.883, 7.493, 8.798], [3.593, 0.827, 5.712], [9.109, 2.826, 9.777], [9.902, 2.636, 18.725], [1.407, 7.653, 14.397], [1.544, 5.079, 7.665], [6.196, 0.616, 5.797], [5.162, 0.03, 11.866], [3.576, 1.892, 13.07], [10.291, 4.366, 12.489], [0.556, 6.672, 5.939], [9.305, 1.086, 9.735], [2.242, 8.233, 10.816], [10.387, 0.167, 6.064], [2.803, 8.039, 6.443], [2.924, 4.26, 7.435], [8.707, 1.01, 11.626], [10.269, 0.291, 7.675], [0.17, 4.536, 20.248], [8.264, 0.528, 21.559], [5.944, 4.21, 22.692], [7.452, 8.79, 16.106], [1.67, 5.956, 23.669], [2.482, 5.977, 21.801], [1.544, 1.027, 16.284], [1.507, 6.14, 19.734], [3.746, 3.438, 18.089], [8.258, 0.117, 16.026], [4.872, 2.448, 21.192], [8.226, 7.867, 21.707], [9.355, 0.708, 23.446], [4.911, 5.941, 21.092], [1.107, 9.632, 18.364], [5.943, 0.709, 22.699], [8.141, 2.457, 23.793], [2.999, 7.708, 23.63], [6.832, 5.962, 22.074], [6.485, 1.128, 15.935], [0.88, 7.39, 12.84], [1.67, 9.453, 23.672], [3.991, 7.702, 21.856], [6.833, 2.459, 22.074], [9.562, 3.242, 14.032], [8.139, 5.952, 23.789], [9.358, 2.014, 15.884], [0.441, 7.694, 20.351], [4.621, 3.111, 16.1], [9.549, 9.9, 14.73], [9.356, 4.208, 23.434], [4.478, 1.448, 17.868], [1.35, 5.758, 16.393], [2.995, 0.706, 23.62], [10.418, 2.45, 22.73], [2.559, 6.658, 14.999], [6.833, 9.46, 22.077], [8.321, 4.202, 21.742], [3.061, 7.782, 19.943], [8.138, 9.454, 23.799], [10.417, 5.955, 22.733], [10.417, 9.454, 22.742], [5.942, 7.71, 22.701], [0.63, 4.203, 24.506], [3.923, 4.217, 21.772], [3.959, 0.665, 21.725], [0.497, 2.66, 16.84], [8.634, 4.31, 19.569], [2.258, 0.593, 14.369], [0.372, 6.128, 18.085], [9.355, 7.708, 23.442], [8.9, 1.088, 19.621], [2.997, 4.21, 23.618], [0.229, 0.828, 20.478], [5.009, 9.447, 21.147], [2.537, 9.394, 21.903], [2.786, 4.175, 19.898], [5.753, 6.361, 13.876], [2.686, 0.214, 17.859], [8.569, 10.499, 18.064], [0.629, 0.708, 24.516], [1.154, 2.766, 20.195], [8.323, 4.991, 17.83], [2.227, 4.01, 16.91], [0.168, 4.247, 15.584], [1.668, 2.455, 23.667], [0.628, 7.702, 24.514], [7.557, 2.539, 20.017], [1.228, 9.518, 20.3], [2.931, 0.309, 19.931], [0.148, 7.156, 15.327], [2.402, 2.438, 21.79], [2.917, 8.806, 12.017], [9.609, 0.2, 13.49], [6.476, 4.831, 15.98], [8.714, 6.981, 13.432], [4.994, 8.529, 15.401], [5.393, 7.161, 18.637], [7.223, 5.782, 20.075], [8.593, 1.457, 13.315], [5.739, 5.793, 19.392], [2.249, 2.75, 12.89], [5.247, 4.522, 18.626], [8.669, 7.66, 18.193], [3.925, 8.068, 12.906], [8.18, 4.528, 14.21], [1.927, 2.16, 18.487], [1.131, 2.174, 13.84]]}, "structure_after_r2SCAN": {"cell_angstrom": [10.5, 10.5, 30.0], "elements": "O O Si O Si Si Si O O O O Si O O O O O O O Si O Si O Si O Si Si O O Si O Si O O O O O Si O O Si O Si Si O O Si O O O O Si Si O O O Si O Si O O O O O O O O Si O Si Si O O O O O Hf O O Hf Hf Hf O O Hf O O O O O Hf O O Hf Hf Hf Hf O O O O O Hf O Hf O O O Hf O O O O O O O Hf Hf Hf Hf Hf O Hf Hf O O O O O O Hf O O Hf O O O Hf O O Hf O O O Be Be Ra Ra Ra O O O Be Be O Ra O O O O", "tags": "1010111001001001011010101001001001000011101110100000010011100111011000101121211111112112222112121211112112212112222211111121211111112111122111111111111111111111", "positions_angstrom": [[3.475, 1.323, 10.34], [4.858, 1.587, 7.953], [5.157, 7.1, 9.731], [4.294, 5.002, 7.031], [0.627, 4.079, 11.428], [3.598, 0.72, 11.831], [3.535, 7.143, 18.604], [9.667, 4.363, 6.436], [8.791, 8.791, 8.579], [1.95, 3.337, 11.869], [9.619, 6.216, 8.099], [8.195, 3.984, 7.057], [4.918, 6.398, 11.158], [8.882, 0.385, 5.484], [7.023, 5.058, 6.7], [10.03, 7.518, 10.458], [2.601, 3.229, 6.22], [2.472, 10.132, 12.329], [-0.059, 3.367, 10.117], [2.325, 1.642, 6.321], [9.852, 0.101, 12.052], [7.65, 1.052, 6.33], [6.332, 8.269, 12.47], [9.894, 7.629, 8.835], [3.706, 0.138, 15.598], [5.708, 5.776, 7.288], [1.197, 8.036, 6.56], [3.441, 8.515, 17.761], [0.794, 8.129, 8.157], [0.125, 5.529, 7.005], [5.888, 8.549, 9.992], [8.999, 10.402, 8.585], [2.305, 1.253, 7.924], [2.56, 5.961, 18.032], [0.942, 1.291, 5.578], [7.701, 0.554, 7.882], [5.988, 5.991, 8.876], [3.509, 1.893, 8.83], [7.437, 10.364, 11.125], [1.702, 8.853, 14.679], [5.11, 7.08, 12.614], [0.524, 9.231, 5.707], [6.168, 9.434, 11.325], [4.778, 1.073, 16.41], [1.053, 5.54, 10.912], [8.339, 3.732, 8.653], [0.892, 7.078, 11.296], [3.242, 3.494, 8.84], [4.696, 9.592, 7.396], [5.389, 7.23, 6.627], [7.774, 2.646, 6.277], [4.857, 0.524, 6.695], [4.173, 8.086, 7.304], [8.113, 2.53, 11.137], [3.883, 7.493, 8.798], [3.593, 0.827, 5.712], [9.001, 2.764, 9.802], [9.578, 2.128, 18.84], [1.208, 7.332, 14.5], [1.544, 5.079, 7.665], [6.196, 0.616, 5.797], [4.993, -0.086, 11.826], [3.397, 1.668, 13.157], [10.047, 4.129, 12.645], [0.556, 6.672, 5.939], [9.24, 1.051, 9.752], [2.124, 7.97, 10.924], [10.387, 0.167, 6.064], [2.803, 8.039, 6.443], [2.924, 4.26, 7.435], [8.531, 0.974, 11.647], [10.269, 0.291, 7.675], [-0.163, 4.025, 20.362], [7.899, 0.019, 21.669], [5.57, 3.698, 22.796], [7.379, 8.265, 16.138], [1.295, 5.444, 23.773], [2.106, 5.471, 21.911], [1.279, 0.582, 16.334], [1.174, 5.618, 19.802], [3.48, 2.936, 18.176], [8.057, -0.383, 16.117], [4.503, 1.939, 21.301], [7.856, 7.364, 21.816], [8.98, 0.195, 23.551], [4.534, 5.443, 21.226], [0.81, 9.146, 18.414], [5.568, 0.197, 22.803], [7.766, 1.945, 23.898], [2.625, 7.196, 23.734], [6.458, 5.45, 22.178], [6.224, 0.477, 16.097], [0.642, 7.166, 12.948], [1.295, 8.941, 23.776], [3.619, 7.195, 21.966], [6.459, 1.946, 22.178], [9.291, 3.023, 14.16], [7.764, 5.439, 23.893], [9.126, 1.565, 15.98], [0.108, 7.189, 20.395], [4.509, 2.644, 16.276], [9.206, 9.597, 14.602], [8.982, 3.696, 23.538], [4.194, 0.929, 17.977], [1.129, 5.351, 16.462], [2.621, 0.193, 23.724], [10.044, 1.937, 22.835], [2.348, 6.295, 15.059], [6.458, 8.947, 22.181], [7.95, 3.686, 21.856], [2.73, 7.317, 20.047], [7.764, 8.941, 23.904], [10.043, 5.443, 22.837], [10.042, 8.941, 22.846], [5.568, 7.197, 22.805], [0.255, 3.69, 24.611], [3.548, 3.712, 21.873], [3.581, 0.158, 21.822], [0.239, 2.221, 16.898], [8.276, 3.781, 19.657], [2.068, 0.285, 14.384], [0.075, 5.538, 18.164], [8.98, 7.196, 23.547], [8.571, 0.588, 19.716], [2.623, 3.697, 23.723], [-0.108, 0.296, 20.574], [4.638, 8.937, 21.262], [2.166, 8.894, 22.011], [2.448, 3.665, 20.0], [5.64, 6.209, 13.819], [2.371, -0.256, 17.892], [8.317, 9.967, 18.194], [0.255, 0.196, 24.62], [0.82, 2.253, 20.261], [7.931, 4.448, 17.95], [2.035, 3.566, 16.963], [-0.075, 3.862, 15.728], [1.294, 1.942, 23.771], [0.254, 7.19, 24.618], [7.194, 2.019, 20.129], [0.927, 9.008, 20.342], [2.598, -0.176, 20.015], [-0.012, 6.843, 15.49], [2.028, 1.932, 21.898], [2.789, 8.635, 12.067], [9.327, 0.065, 13.487], [6.062, 4.655, 16.024], [8.443, 6.833, 13.657], [4.782, 8.182, 15.506], [5.071, 6.694, 18.74], [6.872, 5.28, 20.203], [8.315, 1.332, 13.328], [5.432, 5.327, 19.468], [2.065, 2.53, 13.07], [4.907, 4.067, 18.758], [8.435, 7.136, 18.328], [3.81, 7.953, 12.972], [7.939, 4.272, 14.464], [1.621, 1.684, 18.553], [0.966, 1.91, 14.011]]}, "run_times": ["melt and quench of 2 cells with the learned potential PET-MAD, 64 runs (160 atoms): 2,158 to 6,108 s each on 4 vCPUs (AMD EPYC, Intel Xeon).", "r²SCAN relaxation, 128 runs (160 atoms): 242 to 1,417 s each on 16 vCPUs (AMD EPYC, Intel Xeon).", "HSE06 single point, 4 runs (160 atoms): 644 to 973 s each on 16 vCPUs (AMD EPYC, Intel Xeon)."]}